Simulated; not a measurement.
{"what": "the Si 2p and O 1s XPS lines at a defect", "defect": "a vacancy of O", "place": "3.4 Å into the amorphous SiO₂ from interface 2, the C face, (000-1), of 4H-SiC under nitrided SiO₂", "stack": "nitrided SiO₂ on the polar faces of 4H-SiC", "series": ["XPS lines: the O vacancy in a stack of nitrided SiO₂ on the polar faces of 4H-SiC, by its depth at interface 2, the C face, (000-1), of 4H-SiC under nitrided SiO₂"], "model": "The clean cell has 283 atoms and is 11.1 × 11.1 Å in the plane. It repeats 15 Å of 4H-SiC and 12 Å of amorphous SiO₂, with no vacuum. In the plane the 4H-SiC has r²SCAN's lattice constant (a = 3.078 Å). The film is one small, fully bonded network of about 2.3 g/cm³, which stands in for the glass. It has five N atoms near interface 1, but its band edges and permittivity are taken as the pure oxide's. Interface 1 has six Si–O and five Si–N bonds to the film, with one C adatom on three Si. Interface 2 has three C–Si and three C–O bonds to the film, with eight threefold N atoms in place of C. The cell is one of 48 networks that were annealed by switching bonds under a model of springs, with three H atoms on chosen sorts of site. The learned potential PET-MAD relaxed the lowest, and r²SCAN chose among eight for a low energy, a clean gap, a small field in the channel and a usual density. The cell was aged until 47 anneals and pushes with PET-MAD proposed nothing that r²SCAN put 0.01 eV lower. r²SCAN then relaxed its atoms and its period. A real interface has many local structures, and this is only one.", "method": "XPS binding energies by ΔSCF in VASP 6.6.1, with plane waves to 420 eV and PAW potentials, in the screened hybrid HSE06, the meta-GGA r²SCAN and the GGA PBEsol, each self-consistent. A binding energy is the total energy with one core electron taken from one atom, less the ground state's, with the atoms held. The valence electrons relax about the hole. The hole is spherical and has no spin, and the other core electrons are frozen, so there are no multiplets, spin–orbit splittings, satellites or widths. The structures were relaxed beforehand in our DFT code's HSE06. The runs have the one k-point (¼, ¼, ¼). The electron leaves the cell, and the hole's periodic images are removed by this study's own solution of Komsa and Pasquarello's model, with the layers' calculated optical permittivities. That leaves a lone hole at its nearest interface, with the thick layer on each side going on for ever, and with any layer of under 8.5 Å between them as it is. No layer has free carriers. The defect has the lowest form that a search found near its site, from starts that were built by rule or proposed by learned potentials. It's named as it was built, and its bonds show what it became. Only a few of the added and near atoms have a hole. Most near ones were picked for a bond to an added atom or for the largest change of their potential in our DFT code, so they aren't typical. Each charge has the spin that a search for lower electronic states found in our DFT code, and keeps it with the hole. Of the charges that stayed at the defect, those given are up to three that HSE06 has lowest as the Fermi level crosses the gap of 4H-SiC, with the one at its top, and the neutral one of a bare O vacancy. None under −4 was tried, and those over +4 only for some impurities and added protons. The defect's own images are removed by that model too, with static permittivities, and its cell is lined up with the clean stack at the far atoms. The PAW files are C, H, N, O and Si_GW. VASP's warning from BRMIX comes once, as a charged cell's run starts from neutral atoms' densities, and is harmless there. Where mixing didn't settle, a run went on by direct minimisation, and any error from FEXCP is that first try's.", "known_errors": "Against measurements, this study's HSE06 values (r²SCAN's at metals) were off on average by 0.32 eV (28.4%) in 55 shifts of atoms at interfaces or defects (with the right sign in 50 of the 51 of 0.3 eV or more), 0.33 eV (12.1%) in 16 shifts between layers (with the right sign in 16 of the 16 of 0.3 eV or more) and 0.42 eV (42% of a typical shift of 1 eV) in 38 lines counted from another element's or from a metal's Fermi level. Our marks are 25% with nine right signs in ten for each of the first two groups, and 0.5 eV for the third. By those, the first misses. Without GeO₂'s values, whose miss led us to change Ge's PAW file, the first group was 0.29 eV (26.6%) off, and the first misses. 49 more measured values have no calculated one. A measured peak's assignment to a bonding is itself often inferred, and some were measured on another shell, as Ga's and Ge's 3d. Of the shifts in the first two groups, Si's 36 were 0.20 eV (10.8%) off; O's 12 were 0.50 eV (32.1%) off. As a test of the frozen core, HSE06's shifts between gas molecules were set against all-electron ΔSCF in PySCF: Si 2p was, on average over 5 shifts, 0.26 eV (12%) too large; O 1s was, on average over 15 shifts, 0.02 eV (1%) off. In r²SCAN, a cell of twice the area moved six shifts in three clean stacks by up to 0.04 eV (4% of a shift of 1 eV), and a 4 × 4 mesh of k-points by up to 0.01. A shift between two layers includes this model's interface dipole. Its error can only be judged from the band offsets, which have the functional's own error too. Over this study's defects the size checks average 0.02, 0.03 and 0.07 eV at charges 0, ±1 and ±2 (about 9, 3 and 6% of the initial-state changes), though far-reaching forms have none. At ±3 and ±4, where few have one, the correction for the defect's images averages 0.4 eV (25%). No higher charge has one, so those are the least sure. ", "conventions": "A shift is positive where the binding energy is higher, and counts from a layer's mean line in the clean stack: Si 2p from that of the 4H-SiC and O 1s from that of the amorphous SiO₂. A mean line is that of the layer's regular inner atoms, with their mean initial state and the mean screening of up to three of them. A shift's initial-state part is that of the core's Kohn–Sham level in the ground state, and its final-state part is the rest, which comes from how the hole is screened. Each binding energy is calculated as a difference from the same line in a gas, and put on an absolute scale by the measured Si 2p at 107.3 eV in SiH₄ (as given in Ozaki, arXiv:1607.05544, 2016) and O 1s at 539.9 eV in H₂O (as given in Huang, J. Chem. Theory Comput., 20, 7990, 2024). A shift uses no measured value. The valence edge of 4H-SiC is its bulk's, at the layer's middle in the clean stack, in each functional's own bands, and a crystal's includes spin–orbit coupling. Its distance from this cell's last filled level is our DFT code's, with r²SCAN's for PBEsol. A measurement from the Fermi level is higher by that level's height over the edge. An IAO charge is an atom's charge in our DFT code's intrinsic atomic orbitals, in HSE06, without the hole. Atoms keep their numbers in the clean stack. A depth counts from the plane that divides two layers, which an interface's own atoms can lie on either side of. Interface 1 is the Si face, (0001), of 4H-SiC under nitrided SiO₂. Interface 2 is the C face, (000-1), of 4H-SiC under nitrided SiO₂. Added atoms follow the last. A change is an atom's binding energy with the defect, less its own in the clean stack. Places in Å count from the defect's centre, with z across the layers. A size check is what a cell of twice the area, relaxed again, would add to a line's initial-state part, going by the potential at that atom in our DFT code's HSE06. The values don't include it.", "mean_lines_of_the_clean_stack": [{"line": "Si 2p", "layer": "4H-SiC", "inner_atoms": 60, "of_which_a_hole_counts_in_the_mean": 1, "shift_eV": "the zero", "Si 2p binding energy from the valence edge of 4H-SiC, eV": {"HSE06": 99.23, "r²SCAN": 99.57, "PBEsol": 99.78}, "standard_deviation_of_their_initial_state_shifts_in_PBEsol_eV": 0.13, "slope_of_the_layer's_initial_state_shifts_along_z_in_PBEsol_eV_per_nm": -0.12, "part of the line that is screening by the other layers, in the continuum model, eV": 0.04}, {"line": "Si 2p", "layer": "amorphous SiO₂", "inner_atoms": 17, "of_which_a_hole_counts_in_the_mean": 3, "shift_eV": {"HSE06": 2.66, "r²SCAN": 2.72, "PBEsol": 2.51}, "Si 2p binding energy from the valence edge of 4H-SiC, eV": {"HSE06": 101.89, "r²SCAN": 102.29, "PBEsol": 102.29}, "standard_deviation_of_their_initial_state_shifts_in_PBEsol_eV": 0.18, "slope_of_the_layer's_initial_state_shifts_along_z_in_PBEsol_eV_per_nm": -0.11, "part of the line that is screening by the other layers, in the continuum model, eV": -0.16}, {"line": "O 1s", "layer": "amorphous SiO₂", "inner_atoms": 40, "of_which_a_hole_counts_in_the_mean": 3, "shift_eV": "the zero", "O 1s binding energy from the valence edge of 4H-SiC, eV": {"HSE06": 530.86, "r²SCAN": 531.33, "PBEsol": 531.56}, "standard_deviation_of_their_initial_state_shifts_in_PBEsol_eV": 0.13, "slope_of_the_layer's_initial_state_shifts_along_z_in_PBEsol_eV_per_nm": -0.11, "part of the line that is screening by the other layers, in the continuum model, eV": -0.16}], "the_same_atoms_in_the_clean_stack": [{"atom": "Si206", "place": "3.3 Å into the amorphous SiO₂ from interface 2", "bonds_angstrom": {"O244": 1.597, "O271": 1.599, "O248": 1.599, "O230": 1.618}, "iao_charge": 1.85, "Si 2p shift, eV": {"HSE06": 2.24, "r²SCAN": 2.3, "PBEsol": 2.12}, "parts_of_PBEsol's_shift_eV": {"initial_state": 0.6, "final_state": 1.52}}, {"atom": "Si191", "place": "4.3 Å into the amorphous SiO₂ from interface 2", "bonds_angstrom": {"O248": 1.586, "O279": 1.599, "O265": 1.606, "O245": 1.61}, "iao_charge": 1.84, "Si 2p shift, eV": {"HSE06": 2.25, "r²SCAN": 2.31, "PBEsol": 2.12}, "parts_of_PBEsol's_shift_eV": {"initial_state": 0.54, "final_state": 1.58}}, {"atom": "O271", "place": "2.0 Å into the amorphous SiO₂ from interface 2", "bonds_angstrom": {"Si196": 1.591, "Si206": 1.599}, "bond_angles_degrees": [134], "iao_charge": -0.93, "O 1s shift, eV": {"HSE06": -0.38, "r²SCAN": -0.39, "PBEsol": -0.35}, "parts_of_PBEsol's_shift_eV": {"initial_state": -0.3, "final_state": -0.05}}], "with_the_defect": [{"charge": "0", "net_spin_moment_mu_B": 0, "Fermi levels at which our DFT code's HSE06 has it lowest of the charges that stayed at the defect, in eV over the valence edge of 4H-SiC where that layer comes nearest, in a gap of 3.13 eV": [0.0, 3.13], "place": "3.4 Å into the amorphous SiO₂ from interface 2", "new_bonds_angstrom": {"Si191–Si206": 2.36}, "atoms_with_a_hole": [{"atom": "Si206", "which": "1.4 Å from the defect's centre", "place": "3.5 Å into the amorphous SiO₂ from interface 2", "bonds_angstrom": {"O244": 1.612, "O271": 1.624, "O230": 1.629, "Si191": 2.357}, "iao_charge": 1.42, "Si 2p shift, eV": {"HSE06": 1.72, "r²SCAN": 1.73, "PBEsol": 1.63}, "parts_of_PBEsol's_shift_eV": {"initial_state": 0.49, "final_state": 1.14}, "change_eV": {"HSE06": -0.53, "r²SCAN": -0.58, "PBEsol": -0.49}, "parts_of_PBEsol's_change_eV": {"initial_state": -0.1, "final_state": -0.39}, "size_check_eV": 0.0}, {"atom": "Si191", "which": "1.2 Å from the defect's centre", "place": "4.2 Å into the amorphous SiO₂ from interface 2", "bonds_angstrom": {"O279": 1.612, "O265": 1.622, "O245": 1.632, "Si206": 2.357}, "iao_charge": 1.38, "Si 2p shift, eV": {"HSE06": 1.76, "r²SCAN": 1.77, "PBEsol": 1.66}, "parts_of_PBEsol's_shift_eV": {"initial_state": 0.49, "final_state": 1.17}, "change_eV": {"HSE06": -0.49, "r²SCAN": -0.55, "PBEsol": -0.45}, "parts_of_PBEsol's_change_eV": {"initial_state": -0.05, "final_state": -0.4}, "size_check_eV": -0.01}, {"atom": "O271", "which": "2.2 Å from the defect's centre", "place": "2.2 Å into the amorphous SiO₂ from interface 2", "bonds_angstrom": {"Si196": 1.613, "Si206": 1.624}, "bond_angles_degrees": [136], "iao_charge": -0.92, "O 1s shift, eV": {"HSE06": -0.35, "r²SCAN": -0.36, "PBEsol": -0.33}, "parts_of_PBEsol's_shift_eV": {"initial_state": -0.05, "final_state": -0.28}, "change_eV": {"HSE06": 0.03, "r²SCAN": 0.03, "PBEsol": 0.02}, "parts_of_PBEsol's_change_eV": {"initial_state": 0.25, "final_state": -0.23}, "size_check_eV": -0.02}], "near_atoms_angstrom": {"Si191": [-0.52, 0.76, -0.82], "Si206": [0.33, -1.31, -0.08], "O271": [1.32, -1.29, 1.22], "O265": [0.65, 1.84, -1.11], "O245": [-1.7, 1.57, -0.03], "O230": [-0.93, -2.3, 0.23], "O279": [-1.11, 0.27, -2.24], "O244": [1.21, -1.95, -1.27], "O242": [-2.8, -0.79, 1.29], "O274": [0.92, 2.91, 1.2], "Si192": [-2.04, -2.23, 1.39], "Si200": [1.3, 3.12, -0.37], "Si196": [2.71, -2.0, 1.61], "O233": [-1.23, -2.24, 2.78], "Si202": [-2.35, 3.03, 0.15], "Si215": [1.47, -2.7, -2.66], "Si214": [-1.79, 0.65, -3.64]}, "PBEsol's initial-state changes of the near atoms' lines, with no hole, eV": {"Si191 2p": -0.05, "Si206 2p": -0.1, "O271 1s": 0.25, "O265 1s": 0.02, "O245 1s": 0.08, "O230 1s": 0.03, "O279 1s": -0.04, "O244 1s": -0.04, "O242 1s": 0.07, "O274 1s": 0.0, "Si192 2p": 0.06, "Si200 2p": 0.02, "Si196 2p": 0.21, "O233 1s": 0.04, "Si202 2p": 0.08, "Si215 2p": 0.03, "Si214 2p": 0.03}}], "agreement_of_the_functionals_on_the_changes": {"margin": 0.1, "all methods": {"on_each_atom's_sign": {"agree": 2, "disagree": 0, "too_close_to_tell": 1}, "on_each_pair's_order": {"agree": 2, "disagree": 0, "too_close_to_tell": 1}}, "r²SCAN against HSE06": {"on_each_atom's_sign": {"agree": 2, "disagree": 0, "too_close_to_tell": 1}, "on_each_pair's_order": {"agree": 2, "disagree": 0, "too_close_to_tell": 1}, "mean_difference": -0.0367, "mean_absolute_difference_as_percent_of_the_mean_size": 10.5, "mean_absolute_difference_in_changes_between_atoms_as_percent_of_their_mean_size": 10.7}, "PBEsol against HSE06": {"on_each_atom's_sign": {"agree": 2, "disagree": 0, "too_close_to_tell": 1}, "on_each_pair's_order": {"agree": 2, "disagree": 0, "too_close_to_tell": 1}, "mean_difference": 0.0233, "mean_absolute_difference_as_percent_of_the_mean_size": 8.6, "mean_absolute_difference_in_changes_between_atoms_as_percent_of_their_mean_size": 8.9}}, "median minutes for one hole on 32 CPUs, with each functional starting from the last one's orbitals": {"PBEsol": 3.1, "r²SCAN": 3.7, "HSE06": 18.9}, "run_times": ["single points of the ground state in VASP, in PBEsol, then r²SCAN, then HSE06, 2 runs (282 to 283 atoms): 1,979 to 2,586 s each on 32 vCPUs (AMD EPYC).", "single points with a core hole in VASP, in PBEsol, then r²SCAN, then HSE06, 13 runs (282 to 283 atoms): 1,193 to 1,779 s each on 32 vCPUs (AMD EPYC, Intel Xeon)."]}